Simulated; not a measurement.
{"formula": "Rb2SbBrCl6", "space_group": "P-1", "property": "spin–orbit splittings at the band edges", "method": {"name": "r²SCAN with spin–orbit coupling", "program": "dft", "known_error": "In our tests on 11 semiconductors with no atom heavier than tellurium, r²SCAN's split-off energies were typically 5% under the measured ones (in Carrier and Wei, arXiv:cond-mat/0403409), while its gaps are usually too narrow, and its spin splittings have had only one test against measurement (Sakano et al., arXiv:1205.3005)."}, "notes": ["The bands, and so the gap, were made self-consistent with spin–orbit coupling, with no atom moved.", "The crystal has an inversion, which with time reversal keeps every level twofold, so no band's spins are split.", "Coordinates of k are in the reciprocal axes of the conventional cell."], "caution": "The crystal's structure or ground state is in some doubt; see the notes after the results.", "structure": {"cell": {"a": 6.901, "b": 6.998, "c": 7.091, "alpha": 98.59, "beta": 86.23, "gamma": 92.48}, "sites": [["Rb", "1a", 0, 0, 0], ["Rb", "1f", 0.5, 0, 0.5], ["Sb", "1e", 0.5, 0.5, 0], ["Br", "1b", 0, 0, 0.5], ["Cl", "2i", 0.2543, 0.6761, 0.1994], ["Cl", "2i", 0.2687, 0.3898, 0.7663], ["Cl", "2i", 0.4149, 0.2168, 0.1515]], "relaxed_in": "r²SCAN+rVV10", "starting_structure": "a calculated one from the Alexandria database"}, "values": {"r²SCAN_gap_without_the_coupling_eV": 0.94, "r²SCAN_gap_with_the_coupling_eV": 0.91, "valence_top_at": "zone-boundary point k = (0.5, 0, 0)", "conduction_bottom_at": "Γ", "valence_spin_splitting_meV": 0, "valence_spin_splitting_coefficient_α_eV_Å": 0, "conduction_spin_splitting_meV": 0, "conduction_spin_splitting_coefficient_α_eV_Å": 0}, "ground_state": {"method": "r²SCAN+rVV10", "program": "dft", "energy_above_hull_meV_per_atom": 62, "magnetic_order": "none"}, "notes_on_the_results": {"notes": ["Without the coupling, the valence edge at the zone-boundary point k = (0.5, 0, 0) has three levels within 747 meV. With it, the second pair of levels there lies 437 meV lower than the first, and the third 877 meV lower. The closest fit to one threefold level has a split-off energy of 392 meV. That doesn't count as a value, since levels so far apart may be unrelated, and fit by chance.", "Without the coupling, the conduction edge isn't a threefold level that lies clear of the other bands, so it gets no split-off energy.", "The remaining notes are on the crystal's structure and ground state.", "The crystal's relaxation moved far from the starting structure.", "At its size, the gap in r²SCAN+rVV10 is typically 20 to 40% too narrow, by our tests, and can be under half the real one."]}, "run_times": {"this_property": ["r²SCAN single point (10 atoms, 36 k-points): 8 s on 4 vCPUs (Intel Xeon).", "r²SCAN single point (10 atoms, 128 k-points): 12 s on 16 vCPUs (Intel Xeon).", "r²SCAN single point with band energies, 2 runs (10 atoms, 80 k-points): 12 s (bands at 59 k-points) and 32 s (bands at 214 k-points) on 16 vCPUs (Intel Xeon).", "r²SCAN+SOC single point with band energies (10 atoms, 48 k-points, with a search for the band edges over many further k-points): 20 s on 16 vCPUs (Intel Xeon).", "Together these used 21 vCPU-minutes."]}}